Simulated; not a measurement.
{"formula": "NpPuI6", "space_group": "C2/c", "property": "magnetic ordering temperature, exchange couplings and magnons", "method": {"name": "r²SCAN+rVV10 fit to collinear orders' energies, with a classical Monte Carlo", "program": "The DFT code and UppASD 6.0.2", "known_error": "Our tests had too few crystals with such spins to give its error."}, "notes": ["These values belong to the calculated collinear order, which may well not be the real one, and another order would have others.", "Because of the f moments of Np and Pu, none of the figures below is given as a value.", "The Curie–Weiss temperature is much rougher than an ordering temperature, and can have the wrong sign where couplings compete.", "The remaining notes are on the crystal's structure and ground state.", "A partly filled 5f shell has several states in r²SCAN, and a calculation can end in one that is up to 0.1 eV per atom above the lowest, with another gap and another ranking of the magnetic orders.", "The ground state's moments on neptunium and plutonium are the spins alone, without the orbital moments that spin–orbit coupling brings. The real moments on neptunium and plutonium, and their order, may be quite different, or they may vanish.", "r²SCAN puts the filled 5f levels of neptunium and plutonium too high and the empty ones too low, so the real gap may be much wider than r²SCAN's, as it was by 1.5 to 2 eV in our tests of three dioxides.", "With spin–orbit coupling a gap in r²SCAN+rVV10 is usually too narrow, so it needn't be nearer the real one than the gap without.", "r²SCAN+rVV10 can choose the wrong magnetic order, or give one to a crystal that really has none."], "caution": "Some of these results are doubtful; see the notes after them.", "structure": {"cell": {"a": 7.657, "b": 13.512, "c": 14.148, "beta": 100.02}, "sites": [["Np", "4e", 0, 0.0846, 0.25], ["Pu", "4e", 0, 0.4166, 0.25], ["I", "8f", 0.1124, 0.2508, 0.1207], ["I", "8f", 0.1261, 0.0813, 0.6249], ["I", "8f", 0.1238, 0.4188, 0.6243]], "relaxed_in": "r²SCAN+rVV10", "starting_structure": "a guess, made by putting other elements into another crystal's structure, and relaxing or resizing it with learned potentials"}, "values": {"curie_temperature_K": null}, "ground_state": {"method": "r²SCAN+rVV10", "program": "dft", "energy_above_hull_meV_per_atom": 13, "magnetic_order": "ferromagnetic", "kind_of_order_is_decided_in_this_method": false}, "notes_on_the_results": {"notes": ["The couplings are from the energies of collinear orders, with the relaxed crystal held. 22 runs were made, in cells of up to 32 atoms, of which 2 are left out, for moments that changed their sizes or directions. The k-meshes have 16 to 30 points.", "They are fitted to E = −Σ J e·e over pairs of unit vectors, so a positive J favours parallel spins. There are 13 couplings, out to 8.9 Å, which take in those of longer bonds. Of the couplings, 7 are too small to tell from none, and taken as none. The fit misses the energies by 1.4 meV per spin, where those energies span 93 meV per spin. So large a misfit could hide weak couplings that matter, so the results are rough. The spins are Np 4.0 and Pu 5.0 μB, by the orders' net moments. Spin–orbit coupling is left out, and the functional describes the f moments of Np and Pu badly, so what follows may be far from the truth.", "The chief couplings in meV, each with the first atom's number of such neighbours: Np–Pu +5.3 (2 at 4.45 Å), +3.3 (1 at 4.48 Å); Np–Np +36.6 (2 at 7.66 Å), −37.7 (4 at 7.77 Å); Pu–Pu −42.1 (2 at 7.66 Å), +42.8 (4 at 7.77 Å).", "All of one atom's couplings add up to: Np −63.5, Pu +101 meV.", "Cooled in UppASD, the model ends in a spiral or canted state, 77 meV per spin below this order. That gain is 89.2% of the cooled state's energy. In that state the Pu–Pu pairs at 7.66 Å that are parallel in this order have a mean cosine of −0.22, and the Np–Np pairs at 7.77 Å that are parallel in this order have a mean cosine of −1.00.", "In a classical Monte Carlo (UppASD) the cooled state orders at 434 K, against 866 K in mean field. That state isn't the collinear order that was calculated. In one direction its order has next to no stiffness, since its layers or chains are hardly coupled or since couplings cancel, and a lone layer or chain of such spins never quite orders. So the Monte Carlo's figure is only an estimate: the temperature at which the order spreads across the finite sample that was simulated, or across one of its layers. Whether and where the real crystal orders would depend on its anisotropy and on quantum fluctuations, which are left out. The Curie–Weiss temperature is +140 K for these classical spins.", "The fit has strong couplings of opposite signs at about 7.7 Å. They may stand in for a longer bond that it lacks, in which case its ordering temperature and magnons may be far off.", "With the same couplings, quantum spins that all had one S would have mean-field and Curie–Weiss temperatures (S + 1)/S times as large as these classical ones. But the model's moments differ in size, and if the real spins do too, no such factor holds.", "The remaining notes are on the crystal's structure and ground state.", "The magnetic order is undecided, since the lowest states are too close to rank with confidence.", "The gap depends on the order: in r²SCAN+rVV10 and on the same k-points, another state, with opposed spins and no net moment, has a gap that is 0.11 eV wider.", "The magnetic order is in doubt, since the runs that ranked the orders may have filled the orbitals differently.", "The ground state's band edges weren't searched for again with spin–orbit coupling, so its gap with that may be too wide."]}, "run_times": {"this_property": ["r²SCAN+rVV10 single point, 14 runs (spin-polarised): from 10 min (16 atoms, 30 k-points) to 91 min (32 atoms, 16 k-points) on 16 vCPUs, summing to 9.6 h.", "r²SCAN+rVV10 single point, 8 runs (32 atoms, 16 k-points, spin-polarised): 20 to 54 min each on 32 vCPUs, summing to 4.9 h.", "r²SCAN+rVV10 single point, with its SCF unconverged, 8 runs (32 atoms, 16 k-points, spin-polarised): 11 to 25 min each on 16 vCPUs, summing to 2.3 h.", "UppASD, classical Heisenberg Monte Carlo temperature scan with the model's ground state (4 spins and 18 couplings per cell, supercells of some thousands of spins): 61 s on 16 vCPUs (AMD EPYC).", "Together these used 348 vCPU-hours."]}}